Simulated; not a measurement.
{"formula": "TaSi2", "space_group": "P6_422", "property": "phonon-limited electrical resistivity", "method": {"name": "Harmonic phonons and their coupling to the electrons by linear response in r²SCAN, without spin–orbit coupling, and then the Boltzmann equation, whose result our own script scales to the converged plasma energy", "program": "dft", "known_error": "In our tests it gave 0.35 to 1.6 times the measured resistivities of 37 compounds, and typically 0.85 times."}, "notes": ["The mesh of phonons stands for a supercell 13 Å wide. The electrons' smearing of 0.4 eV, with which the phonons were calculated, can hide a weak charge-density wave.", "The resistivity that is given without an axis is the inverse of the conductivity's mean over directions, the mean free path is a mean too, and the plasma energy a root mean square.", "Spin–orbit coupling is left out, which may matter with Ta.", "In our tests on 20 superconductors, λ in r²SCAN was typically 1.5 times the value inferred from experiment."], "structure": {"cell": {"a": 4.779, "c": 6.555}, "sites": [["Ta", "3c", 0.5, 0, 0], ["Si", "6i", 0.1583, 0.3166, 0]], "relaxed_in": "r²SCAN", "starting_structure": "a measured one from the Crystallography Open Database"}, "values": {"resistivity_300K_microohm_cm": 29, "resistivity_by_axis_300K_microohm_cm": {"a": 37, "c": 20}, "resistivity_rise_300K_percent_per_K": 0.4, "resistivity_77K_microohm_cm": 3.3, "resistivity_of_8nm_wire_along_best_of_three_axes_300K_microohm_cm": 33, "current_weighted_mean_free_path_300K_nm": 8.7, "drude_lifetime_300K_fs": 12, "electronic_thermal_conductivity_by_wiedemann_franz_300K_W_per_m_K": 25, "plasma_energy_eV": 3.7, "plasma_energy_by_axis_eV": {"a": 3.4, "c": 4.2}, "root_mean_square_fermi_speed_1e6_m_per_s": 0.5, "states_of_both_spins_at_fermi_level_per_eV_per_atom": 0.3, "electron_phonon_coupling_lambda": 0.38, "transport_electron_phonon_coupling": 0.36, "phonon_energy_below_which_half_of_the_transport_coupling_lies_meV": 20, "phonon_energy_below_which_half_of_the_resistivity_at_77K_lies_meV": 16}, "measured": ["Measured: plasma energy 2.7 eV (optical).", "Measured: plasma energy 3.45 eV (optical).", "Measured: plasma energy 2.6 eV (optical).", "Measured: plasma energy 2.6 eV (Drude fit to optical constants).", "Measured: resistivity 46 μΩ cm.", "Measured: resistivity 40.1 μΩ cm (CrSi2 type, single crystal, in the basal plane, 298 K).", "Measured: resistivity 20.2 μΩ cm (single crystal, along c, 293 K).", "Measured: resistivity 20.2 μΩ cm (CrSi2 type, single crystal, along c, 298 K).", "Measured: resistivity 46.1 μΩ cm (293 K)."], "ground_state": {"method": "r²SCAN", "program": "dft", "energy_above_hull_meV_per_atom": 0, "magnetic_order": "none"}, "notes_on_the_results": {"notes": ["In μΩ cm, the resistivity is 1207 times the transport coupling, λ_tr, over the square of the plasma energy in eV, times 0.90 for how fully 300 K excites the phonons, and times 1.01 for the rest: the current favours the states that scatter least, and the bands change within kT of the Fermi level. The rise with temperature and the value at 77 K are by Ziman's formula, which at 77 K lay 10 to 80% above the full Boltzmann equation in our tests.", "The wire is a square one along c, the best of three directions at right angles, whose walls scatter every electron diffusely. Wires in other directions may differ: in our two tests on cubic metals, they gave up to 7% more in NiAl, and about twice as much in ReO₃.", "The mean free path isn't scaled to the converged plasma energy, and its convergence with the mesh for the Fermi surface wasn't checked. With an eighth of the points on the mesh for the Fermi surface, the resistivity comes out 2% higher, and changes by up to 3% along single directions, and the wire's differs by 7%. The full mesh's density of states is within 3% of the converged one. The phonons' own mesh wasn't refined. The phonons were calculated directly at only some of the wavevectors that would double the primitive cell, so an instability there could be missed. They are only interpolated at q = (0.5, 0, 0) and q = (0.5, 0, 0.5) in the reciprocal axes of the cell that is given."]}, "run_times": {"this_property": ["r²SCAN single point, 2 runs (9 atoms): 7 s (100 k-points) and 12 s (968 k-points) on 4 vCPUs (AMD EPYC).", "r²SCAN relaxation (9 atoms, 384 k-points, 4 steps): 13 s on 4 vCPUs (AMD EPYC).", "r²SCAN DFPT electron–phonon coupling with its ground state, Boltzmann resistivity and Eliashberg equations (9 atoms, 486 k-points, 18-point q-mesh, 9,216-point fine k- and q-mesh): 26 min on 60 vCPUs (AMD EPYC).", "Together these used 26 vCPU-hours."]}}